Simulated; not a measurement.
{"formula": "La2Rh2Ir3B4", "space_group": "Fmmm", "property": "Bader charges", "method": {"name": "r²SCAN, with Bader's analysis of the density", "program": "our DFT code", "known_error": "In our tests on over 100 crystals, our DFT code's and VASP's mean charges of an element differed by 0.01 e in the median, and by about 0.3 e at most, in perchlorates, where our DFT code's match a calculation with all the electrons."}, "notes": ["A Bader charge is not an oxidation state: in a salt it's usually smaller, and in an alloy it also counts how the atoms share the space.", "Our own script averages the atoms' charges, and gives any maximum of the density on a bond between two like atoms of a non-metal or metalloid to those atoms.", "Electrons between the atoms, as in an electride, count as an atom's unless the density has a maximum there.", "The values leave out spin–orbit coupling."], "values": {"mean_charges_e": {"La": 1.58, "Rh": -0.28, "Ir": -0.82, "B": -0.03}, "mean_basin_volumes_Å3": {"La": 19.3, "Rh": 15.6, "Ir": 18.6, "B": 8.2}}, "structure": {"cell": {"a": 5.523, "b": 10.11, "c": 11.336}, "sites": [["La", "8i", 0, 0, 0.3583], ["Rh", "8e", 0.25, 0.25, 0], ["Ir", "4a", 0, 0, 0], ["Ir", "8f", 0.25, 0.25, 0.25], ["B", "16m", 0, 0.1602, 0.131]], "relaxed_in": "r²SCAN", "starting_structure": "a calculated one from the Open Quantum Materials Database"}, "ground_state": {"method": "r²SCAN", "program": "our DFT code", "energy_above_hull_meV_per_atom": 0, "magnetic_order": "none"}, "run_times": {"this_property": ["Our DFT code, r²SCAN single point with Bader charges (11 atoms, 640 k-points): 18 s on 16 vCPUs (AMD EPYC)."]}}